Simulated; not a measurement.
{"formula": "AuScTe2", "space_group": "P-42_1m", "property": "lattice thermal conductivity", "of": {"temperature_K": 300}, "method": {"name": "the phonons' Boltzmann equation by relaxation times, with three-phonon and isotope scattering, and wave-like tunnelling between branches, on forces from r²SCAN+rVV10", "program": "The DFT code and phono3py 4.13, with our own scripts for the force constants", "known_error": "In our tests near 300 K, some in PBEsol, crystals that were too anharmonic for this method or had imaginary modes came out at 0.3 to 4 times the measured value."}, "notes": ["The crystal is taken as perfectly ordered, and any mixing of its elements on one kind of site, as in a solid solution, would usually lower the conductivity, and greatly if their masses differ widely.", "The values leave out spin–orbit coupling.", "The remaining notes are on the crystal's structure and ground state.", "The ground state's two gaps alone don't show whether spin–orbit coupling has inverted the bands.", "Without spin–orbit coupling, a narrow gap in r²SCAN+rVV10 of a compound of Sb, Te, Hg or Tl can be too wide as well as too narrow.", "With spin–orbit coupling a gap in r²SCAN+rVV10 is usually too narrow, unless the bands are inverted, so it needn't be nearer the real one than the gap without."], "caution": "Some of these results are doubtful; see the notes after them.", "structure": {"cell": {"a": 6.575, "c": 4.742}, "sites": [["Au", "2a", 0, 0, 0], ["Sc", "2c", 0, 0.5, 0.1677], ["Te", "4e", 0.1998, 0.6998, 0.6944]], "relaxed_in": "r²SCAN+rVV10", "starting_structure": "a calculated one from the Alexandria database"}, "values": {"conductivity_W_per_m_K": null}, "ground_state": {"method": "r²SCAN+rVV10", "program": "dft", "energy_above_hull_meV_per_atom": 61, "magnetic_order": "none"}, "notes_on_the_results": {"notes": ["The conductivity isn't settled, since the fitted force constants give imaginary phonons, among them one of 6i cm⁻¹ at Z (in the Brillouin zone of P-42_1m), with 57% of its kinetic energy on Au and 34% on Te, which may be the fit's error or a real instability.", "With the imaginary modes simply left out, phono3py gives 0.38 W/(m K) at 300 K, as a mean over directions, with principal values from 0.32 to 0.42. That is by relaxation times and tunnelling, and without four-phonon scattering. It may be far off, and counts as no value. In our test in DFT, five real crystals with modes of up to 110i cm⁻¹ came out at 0.3 to 1.9 times their measured conductivities.", "Its harmonic spectrum, by frozen waves, leaves it unsettled whether any mode is imaginary. The lowest came out at 3i cm⁻¹ at Z."]}, "run_times": {"this_property": ["Drawing of randomly displaced supercells: 1 s on 4 vCPUs (AMD EPYC).", "r²SCAN+rVV10 single point, 144 runs: from 14 s (32 atoms, 18 k-points) to 53 s (40 atoms, 48 k-points) on 16 vCPUs (AMD EPYC), summing to 61 min.", "r²SCAN DFPT permittivity and Born charges with their ground state (8 atoms, 180 k-points, further k-points of its own for the field's response): 48 s on 16 vCPUs (AMD EPYC).", "phono3py, harmonic phonons, after a fit of force constants to given forces (8 atoms, 1,573 q-points): 30 s on 16 vCPUs (AMD EPYC).", "phono3py, phonon Boltzmann transport by relaxation times with three-phonon scattering, after a fit of force constants to given forces (8 atoms, 1,573 q-points): 2.5 min on 16 vCPUs (AMD EPYC).", "Together these used 17 vCPU-hours."]}}